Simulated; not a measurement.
{"formula": "CuRhF5", "space_group": "C2/c", "property": "Bader charges", "method": {"name": "r²SCAN+U+rVV10 (U = 3 eV on Cu), with Bader's analysis of the density", "program": "our DFT code", "known_error": "In our tests on over 100 crystals, our DFT code's and VASP's mean charges of an element differed by 0.01 e in the median, and by about 0.3 e at most, in perchlorates, where our DFT code's match a calculation with all the electrons."}, "notes": ["Sites are numbered by element in the order of the structure's list, and are given only where an element's atoms differ by 0.05 e or more.", "A Bader charge is not an oxidation state: in a salt it's usually smaller, and in an alloy it also counts how the atoms share the space.", "Our own script averages the atoms' charges, and gives any maximum of the density on a bond between two like atoms of a non-metal or metalloid to those atoms.", "The remaining notes are on the crystal's structure and ground state.", "In our tests on five chlorides and bromides, the gap in r²SCAN with a U was up to 1.5 eV too narrow. We have tested no fluoride, whose gap may be several eV too narrow.", "r²SCAN+U+rVV10 can choose the wrong magnetic order, or give one to a crystal that really has none.", "Where Cu is beyond divalent, the gap and the moments can be false: r²SCAN with a U gave both to LaCuO₃, whose films are paramagnetic metals (Wang et al., arXiv:2504.07369, 2025)."], "caution": "The crystal's structure or ground state is in some doubt; see the notes after the results.", "structure": {"cell": {"a": 5.656, "b": 8.923, "c": 7.09, "beta": 105.01}, "sites": [["Cu", "4e", 0, 0.46, 0.25], ["Rh", "4a", 0, 0, 0], ["F", "4e", 0, 0.097, 0.25], ["F", "8f", 0.1712, 0.4051, 0.953], ["F", "8f", 0.2161, 0.1597, 0.6439]], "relaxed_in": "r²SCAN+U+rVV10 (U = 3 eV on Cu)", "starting_structure": "a calculated one from the Alexandria database"}, "values": {"mean_charges_e": {"Cu": 1.42, "Rh": 1.67, "F": -0.62}, "charges_of_unlike_sites_e": {"F1": -0.58, "F2": -0.63, "F3": -0.62}, "mean_basin_volumes_Å3": {"Cu": 10.3, "Rh": 12.1, "F": 12.8}}, "ground_state": {"method": "r²SCAN+U+rVV10", "program": "our DFT code", "energy_above_hull_meV_per_atom": 134, "magnetic_order": "ferromagnetic", "kind_of_order_is_decided_in_this_method": false}, "notes_on_the_results": {"notes": ["The remaining notes are on the crystal's structure and ground state.", "The magnetic order is undecided, since the lowest states are too close to rank with confidence."]}, "run_times": {"this_property": ["Our DFT code, r²SCAN+U+rVV10 single point with Bader charges (14 atoms, 240 k-points, spin-polarised): 37 s on 16 vCPUs (AMD EPYC)."]}}